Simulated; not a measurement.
{"formula": "SrAu2Te2", "space_group": "P-3m1", "property": "optical response and colour of a metal", "method": {"name": "r²SCAN+rVV10", "program": "dft", "known_error": "In our tests on 21 metals, its reflectance near 633 nm missed the measured one by 4 percentage points in the median, but by 19 to 28 in copper, TiN and AuAl₂, and in an earlier test by 38 in VN."}, "notes": ["The spectrum is that of independent particles, without local fields or spin–orbit coupling. The free electrons' damping isn't calculated, but taken as 0.1 eV. The transitions between bands are smeared by 0.1 eV, and their lifetimes, which would smooth peaks and dips, are left out.", "A reflectance is a flat surface's at normal incidence, and the colour is that of its mirror reflection in daylight. They and ε are means over polarisations. The film is free-standing and has that mean ε, and the sunlight is AM1.5G. The sphere is far smaller than the wavelength, and a value for a range is a mean over photon energy.", "r²SCAN+rVV10 puts the filled d bands of Au too high, so any transitions from them begin too low, in a true metal by some tenths of an eV. Local fields would change ε most for light polarised perpendicular to its layers."], "caution": "Some of these results are doubtful; see the notes after them.", "structure": {"cell": {"a": 4.667, "c": 7.799}, "sites": [["Sr", "1a", 0, 0, 0], ["Au", "2d", "1/3", "2/3", 0.2569], ["Te", "2d", "1/3", "2/3", 0.7161]], "relaxed_in": "r²SCAN+rVV10", "starting_structure": "a calculated one from the Alexandria database"}, "values": {"unscreened_plasma_energy_of_free_electrons_eV": null, "polarisation_of_plasmon_and_onset": "none, as they are those of the mean ε", "lowest_plasmon_eV": null, "interband_onset_eV": null, "reflectance_percent": {"450 nm": 39, "550 nm": 35, "633 nm": 34, "650 nm": 34}, "permittivity_at_633_nm": {"ε1": 12, "ε2": 6.6}, "interband_ε2": {"0.5 eV": 13, "0.75 eV": 9.7, "1 eV": 7.0, "1.25 eV": 5.7, "1.5 eV": 4.9, "2 eV": 6.8, "3 eV": 11, "5 eV": 7.2}, "colour_CIELAB": {"L*": 66, "a*": 0, "b*": -4, "C*": 4}, "sunlight_absorbed_by_an_opaque_piece_percent": 66, "daylight_through_a_10_nm_film_percent": 42, "width_of_hyperbolic_range_eV": 0.0, "absorption_of_a_small_sphere_in_water_um2_per_um3": {"400 to 700 nm": 9.1, "700 to 1350 nm": 3.5}, "mean_interband_ε2_from_800_to_2500_nm": 7.7}, "ground_state": {"method": "r²SCAN+rVV10", "program": "dft", "energy_above_hull_meV_per_atom": 121, "magnetic_order": "none"}, "notes_on_the_results": {"notes": ["In this method it is a semimetal, whose few free carriers depend on how the Fermi level is smeared. Their plasma energy comes out about 1.0 eV (1.2 across c and 0.3 along c), which is too rough to count as a value, and the plasmon gets none either.", "Up to 8 eV, the mean ε₂ of the transitions between bands has a local peak of 12 at 2.8 eV. It is already over 1 at 0.3 eV, the lowest energy that is looked at, so no onset is given.", "The absorption of a small sphere of it in water has no strong, clear peak between 0.5 and 5 eV, but rises to 56 μm² per μm³ by 5 eV. The sphere's plasmon needs ε₁ near −3.5 and a small ε₂.", "From 5.20 eV to 8 eV, the highest that is looked at, ε₁ is negative for one polarisation and positive for another, and that is the widest of several such stretches. But to count as hyperbolic it has to be larger in size than ε₂ in both, and no such range is 0.05 eV wide. Within that stretch it comes nearest at 7.55 eV, where ε is −1.7 + 4.9i across c and 1.5 + 4.3i along c."]}, "run_times": {"this_property": ["r²SCAN+rVV10 single point with independent-particle optics (5 atoms, 450 k-points, 46 empty bands, k·p interpolation between the k-points): 10 min on 4 vCPUs (AMD EPYC)."]}}